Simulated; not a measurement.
{"formula": "Cu2SnSeS2", "space_group": "Cmc2_1", "property": "band gap", "method": {"name": "HSE06, without phonons or spin–orbit coupling, but for the values that name the coupling", "program": "dft", "known_error": "In our tests on 80 compounds of Cu or Ag, HSE06 missed the measured gap by 0.35 eV on average, and was usually too narrow."}, "notes": ["The change that spin–orbit coupling makes to the gap is from HSE06 made self-consistent with it.", "The remaining notes are on the crystal's structure and ground state.", "r²SCAN puts Cu's and Ag's filled d levels too high, so such a compound's gap is typically 0.6 to 1.1 eV too narrow, and can close."], "structure": {"cell": {"a": 11.633, "b": 6.73, "c": 6.45}, "sites": [["Cu", "8b", 0.1802, 0.1549, 0], ["Sn", "4a", 0, 0.3101, 0.4665], ["Se", "4a", 0, 0.3096, 0.8744], ["S", "8b", 0.1775, 0.1559, 0.3555]], "relaxed_in": "r²SCAN", "starting_structure": "a calculated one from the Alexandria database"}, "values": {"band_gap_eV": 0.6, "gap_type": "direct", "valence_top_at": "Γ", "conduction_bottom_at": "Γ", "least_direct_gap_eV": 0.6, "band_gap_with_spin_orbit_eV": 0.6, "least_direct_gap_with_spin_orbit_eV": 0.6}, "ground_state": {"method": "r²SCAN", "program": "dft", "energy_above_hull_meV_per_atom": 31, "band_gap_eV": 0.0, "band_gap_with_spin_orbit_eV": 0.0, "magnetic_order": "none"}, "notes_on_the_results": {"notes": ["The structure was relaxed as a metal's, since r²SCAN leaves it no gap."]}, "run_times": {"this_property": ["HSE06 single point with band energies, 6 runs (12 atoms): from 29 s (3×3×3 k-mesh, bands at 5 k-points) to 53 s (64 k-points, bands at 3 k-points) on 16 vCPUs (AMD EPYC), summing to 3.8 min.", "HSE06 single point, 3 runs (12 atoms): from 24 s (3×3×3 k-mesh) to 70 s (64 k-points) on 16 vCPUs (AMD EPYC), summing to 2.1 min.", "HSE06+SOC single point with band energies, 2 runs (12 atoms, 36 k-points): 3.2 min (bands at 1 k-point) and 3.5 min (bands at 5 k-points) on 32 vCPUs (AMD EPYC).", "Together these used 5.2 vCPU-hours."]}}